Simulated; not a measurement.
{"formula": "Ru", "space_group": "P6_3/mmc", "property": "the elastic constants, and the bulk, shear and Young's moduli", "method": {"name": "small strains, starting from the crystal as relaxed in OFR2", "program": "VASP 6.6.1", "run_in": "OFR2", "as_run": ["VASP strained the relaxed crystal, in OFR2."], "in_general": "The cell is strained slightly along each independent direction, its atoms are relaxed, and the elastic constants are read from the stresses, in the ground state's own method and magnetic order. The moduli are Hill's means for a dense polycrystal at 0 K. They say how a perfect crystal gives at first, and nothing of when it yields or breaks. Our DFT code, VASP or ABINIT gives the forces and stresses, and our own scripts fit the constants to them. Outside our DFT code they also relax the atoms, and they correct VASP's stress for its cutoff."}, "notes": ["VASP strained the relaxed crystal, in OFR2."], "values": {"bulk_modulus_in_GPa": 344, "shear_modulus_in_GPa": 210, "Young's_modulus_in_GPa": 523}, "structure": {"cell": {"a": 2.696, "c": 4.251}, "sites": [["Ru", "2c", "1/3", "2/3", 0.25]], "relaxed_in": "OFR2", "starting_structure": "a measured one from the Crystallography Open Database"}, "notes_on_the_results": {"notes": ["Elastic constants in GPa (atoms relaxed under strains of about 2%, x along a and y in the plane of a and b): C₁₁ = 615, C₁₂ = 203, C₁₃ = 192, C₃₃ = 697, C₄₄ = 199.", "A polycrystal, by Hill's mean: bulk modulus 344 GPa, shear modulus 210 GPa, Young's modulus 523 GPa, Poisson's ratio 0.25."]}, "run_times": {"this_calculation": ["The learned potential PET-OMat, finite-difference Hessian to precondition DFT's relaxation, 4 runs (2 atoms): 1 to 11 s each on 4 vCPUs (AMD EPYC), summing to 23 s.", "VASP, OFR2 relaxation in a fixed cell for the elastic constants, 2 runs (2 atoms, 17,100 k-points, 1 step): 89 to 94 s each on 16 vCPUs (AMD EPYC).", "VASP, OFR2 relaxation in a fixed cell for the elastic constants, 2 runs (2 atoms, 17,100 k-points, 2 steps): 7.9 to 11 min each on 32 vCPUs (AMD EPYC).", "Together these used 11 vCPU-hours."]}}